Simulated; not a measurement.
{"formula": "Ba2PtGa", "space_group": "R3m", "property": "electric field gradients and quadrupole couplings", "method": {"name": "r²SCAN+rVV10", "program": "dft", "known_error": "These runs use the DFT code's usual PAW data, as the ground state did."}, "notes": ["The gradients are for atoms at rest. Vzz is the tensor's principal value of largest size. A coupling is the size of eQVzz/h, for the isotope's tabulated quadrupole moment Q (Stone, IAEA, INDC(NDS)-0833, 2021). A site's number counts its element's sites in the structure's order.", "Spin–orbit coupling is left out, which can move the gradients at and beside Pt. In our tests it moved some heavy elements' by next to nothing, and Bi's in Bi₂Se₃ by over half.", "We haven't compared a gradient at Pt with measurement, so the known error doesn't cover it.", "The gradients are those of the magnetic state, whose order, uneven filling of the orbitals or slight distortion can give a site a gradient or an asymmetry that the structure's symmetry forbids. Where it makes a site's atoms differ, the largest is given. An NQR line leaves out the hyperfine field of that order, which would split it."], "caution": "Some of these results are doubtful; see the notes after them.", "values": {"sites": {"Ba1": {"Vzz_1e21_V_per_m2": -3.54, "asymmetry": 0.0, "isotope": "137Ba", "quadrupole_coupling_size_MHz": 20.2, "highest_NQR_line_MHz": 10.1}, "Ba2": {"Vzz_1e21_V_per_m2": -3.66, "asymmetry": 0.0, "isotope": "137Ba", "quadrupole_coupling_size_MHz": 20.9, "highest_NQR_line_MHz": 10.4}, "Pt": {"Vzz_1e21_V_per_m2": 29.4, "asymmetry": 0.0, "Vzz_axis": "along c"}, "Ga": {"Vzz_1e21_V_per_m2": 8.28, "asymmetry": 0.0, "isotope": "69Ga", "quadrupole_coupling_size_MHz": 34.2, "highest_NQR_line_MHz": 17.1}}}, "structure": {"cell": {"a": 4.483, "c": 25.746}, "sites": [["Ba", "3a", 0, 0, 0], ["Ba", "3a", 0, 0, 0.1649], ["Pt", "3a", 0, 0, 0.4162], ["Ga", "3a", 0, 0, 0.749]], "relaxed_in": "r²SCAN+rVV10", "starting_structure": "a calculated one from the Alexandria database"}, "ground_state": {"method": "r²SCAN+rVV10", "program": "dft", "energy_above_hull_meV_per_atom": 28, "magnetic_order": "ferromagnetic", "kind_of_order_is_decided_in_this_method": false}, "notes_on_the_results": {"notes": ["By Löwdin's projections in the DFT code, Pt's d orbitals hold 9.06 electrons, and dxy + dx²−y² − (dxz + dyz)/2 − dz² is −0.07, with z along the axis of Vzz. These counts move charge from anions to cations, so they compare only between sites with like neighbours, and to about 0.03 electron. A positive imbalance makes Vzz more positive, but uneven p orbitals, which aren't counted, often outweigh it.", "The gradient at Pt is what is left of large parts that cancel.", "At Ba1, Ba2 and Ga, a coarser mesh of k-points may change the gradient by up to a quarter, or by 0.04 × 10²¹ V/m² where it is small.", "The remaining notes are on the crystal's structure and ground state.", "The magnetic order is undecided, since no order with opposed spins was tried. DFT often gives a metal weak moments that the real one lacks, so this one's may not be real."]}, "run_times": {"this_property": ["r²SCAN+rVV10 single point with electric field gradients (4 atoms, 8,000 k-points, spin-polarised): 4.5 min on 16 vCPUs (Intel Xeon).", "r²SCAN+rVV10 single point with electric field gradients on a coarser k-mesh as a check (4 atoms, 2,916 k-points, spin-polarised): 4.2 min on 4 vCPUs (Intel Xeon).", "r²SCAN+rVV10 single point (4 atoms, 1,728 k-points, spin-polarised): 1.8 min on 16 vCPUs (AMD EPYC).", "Together these used 2.0 vCPU-hours."]}}